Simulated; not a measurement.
{"formula": "RbPu(CO3)2", "space_group": "C2/c", "property": "magnetic ground state among collinear orders", "method": {"name": "r²SCAN", "program": "dft", "known_error": "On compounds of Ce, Yb and the actinides in our tests, it told rightly whether a magnet has a net moment or is an antiferromagnet in 29 of 41, and gave moments to 30 of 43 that have no magnetic order."}, "notes": ["The moments are spins alone, and a site's is that within a sphere whose radius is about 0.4 of its atom's shortest bond.", "The values with spin–orbit coupling rest on a further run, with no atom moved and the spins started along c. All the others leave it out. A small change in an actinide's spin doesn't show that the coupling matters little.", "A partly filled 5f shell has several states in r²SCAN, and a calculation can end in one that is up to 0.1 eV per atom above the lowest, with another gap and another ranking of the magnetic orders.", "The moments on plutonium are the spins alone, without the orbital moment, which opposes the spin and is usually as large or larger. The real moments on plutonium, and their order, may be quite different, or they may vanish. With five 5f electrons plutonium's real moment is about 1 μB at most, and with six it is zero, so a larger spin here doesn't mean a larger real moment.", "r²SCAN puts the filled 5f levels of plutonium too high and the empty ones too low, so the real gap may be much wider than r²SCAN's, as it was by 1.5 to 2 eV in our tests of three dioxides.", "With spin–orbit coupling a gap in r²SCAN is usually too narrow, so it needn't be nearer the real one than the gap without."], "caution": "Some of these results are doubtful; see the notes after them.", "structure": {"cell": {"a": 8.893, "b": 9.773, "c": 7.149, "beta": 111.04}, "sites": [["Rb", "4e", 0, 0.118, 0.25], ["Pu", "4e", 0, 0.6068, 0.25], ["C", "8f", 0.2262, 0.382, 0.2546], ["O", "8f", 0.0865, 0.3821, 0.1092], ["O", "8f", 0.1749, 0.2159, 0.7244], ["O", "8f", 0.2424, 0.0172, 0.6226]], "relaxed_in": "r²SCAN", "starting_structure": "a calculated one from the Alexandria database"}, "values": {"magnetic_order": "antiferromagnetic", "kind_of_order_is_decided_in_this_method": true, "net_moment_μB_per_formula_unit": 0.0, "site_moments_μB": {"Pu": [4.47, -4.47]}, "with_spin_orbit": {"sizes_of_spin_moments_μB": {"Pu": 4.3}}, "without_it_on_the_same_k_points": {"sizes_of_spin_moments_μB": {"Pu": 4.47}}, "list_of_orders": [{"order": "the ground state's order (spins opposed in all of the Pu–Pu pairs at 4.14 Å, none at 5.38 Å and all at 6.61 Å)", "energy_meV_per_magnetic_atom": -2.0}, {"order": "spins opposed in all of the Pu–Pu pairs at 4.14 Å, half at 5.38 Å and half at 6.61 Å", "energy_meV_per_magnetic_atom": -1.4}, {"order": "spins opposed in half of the Pu–Pu pairs at 4.14 Å, none at 5.38 Å and half at 6.61 Å", "energy_meV_per_magnetic_atom": -1.0}, {"order": "spins opposed in all of the Pu–Pu pairs at 4.14 Å, all at 5.38 Å and none at 6.61 Å", "energy_meV_per_magnetic_atom": -0.7}, {"order": "parallel spins", "energy_meV_per_magnetic_atom": 0}]}, "ground_state": {"method": "r²SCAN", "program": "dft", "energy_above_hull_meV_per_atom": 0}, "notes_on_the_results": {"notes": ["By their coarse meshes of k-points, the list's energies can be several meV off.", "Spins are opposed in all of the Pu–Pu pairs at 4.14 Å and in none at 5.38 Å. The spins form alternating (1 0 −1) layers, 3.2 Å apart.", "This is the lowest state found from ten collinear starts. The list's distances and energies, per Pu, are from rougher runs with fewer k-points, on the structure relaxed from parallel spins. With the full k-points, and relaxed only where that promised a gain, this state lies 2.0 meV per Pu below parallel spins. Relaxing this order promised next to no gain, so its structure is the one to which the parallel start relaxed. The list leaves out further states, from −0.4 up.", "The ground state's band edges weren't searched for again with spin–orbit coupling, so its gap with that may be too wide."]}}